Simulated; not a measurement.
{"kind": "a ferroelectric domain wall in a random alloy", "material": "Al₀.₅₀₀Sc₀.₅₀₀N", "phase": "wurtzite (P6₃mc), whose non-polar parent has flat hexagonal layers. That phase is assumed, and needn't be the stable one, nor switch in practice", "condition": "on its own relaxed lattice", "wall": "180° wall on (21-30), an IDB* with a kink every 2½ cells, whose step moves those kinks", "method": "Plane-wave PAW DFT at 0 K, with no applied field and no zero-point energy, in the DFT code, whose builds are named with the runs below. The main method is r²SCAN+rVV10, on whose forces the structures were relaxed. The periodic cell has 216 sites and two walls, and is 30 Å long. It holds one random arrangement (number 3), with the guests spread evenly over the planes, and its lattice is the single domain's, relaxed in the host's shape. The wall's energy is the mean of four walls, from two cells in which the domains have changed places, so that the alloy's local preference for either domain cancels. One wall was then put at four places, 1.1 Å apart, which climbing elastic bands join. The learned potential PET-MAD proposed starts and steps. It relaxed 6 shaken copies of each single domain, 11 of each place of the wall and several starting paths for each band, and DFT tried the lowest. A copy of a single domain in which a row had reversed wasn't counted, though in a rich alloy one can be lower. The values in r²SCAN, PBEsol, LDA and HSE06 are single points on the main method's structures, stretched as each one's lattice of the pure host is, which tend to agree better than separate relaxations would. In a rich alloy the pure host's stretch leaves the other methods under stress. The DFT code's energies are on a shifted 2×2×1 k-mesh, at a cutoff of 540 eV (510 in HSE06). Its search for lower electronic states was on for each of those points, which were closed shells, without spin. Each step reverses only two columns, so its barrier goes by the few cations in those, and no mean is given.", "numerical_checks": "One arrangement in a small cell is only a sample. Along one series of AlScN the wall's energy strayed from a smooth trend by up to about 20%. Barriers hold only for the cell that is named, since in AlN eight lone defects' effects on one changed by 100% of their mean size, on average, in a cell of twice the area.", "series": ["The 180° wall on (21-30), an IDB* with a kink every 2½ cells, whose step moves those kinks, in AlN alloyed with Sc, in arrangement 3, changing the share of its Al that is replaced", "The 180° wall on (21-30), an IDB* with a kink every 2½ cells, whose step moves those kinks, in AlN with about 50% of its Al replaced, in arrangement 3, changing the guests"], "lab_check": "No measured barrier or binding energy was found, nor any directly measured wall energy, so those are unchecked. The main method met five of six marks on walls' structure and gap, which were set beforehand. At GaN's (10-10) wall one domain's Ga layers lie 7.5 pm along c from the other's N layers, against a measured 8 ± 1 (7% less), and the wall expands by 4.7 pm, against 0 ± 4, which is the miss (1.7% of the planes' spacing; Labat et al., doi:10.1021/acsnano.5b03857). That plane is lower than (11-20), as is seen. The gap there is unchanged within 0.4%, where luminescence suggests a fall of 0.55% (arXiv:1607.04036). That met its mark only barely, so small changes of a gap shouldn't be trusted. In GaN with 31% Sc, the steps between facing columns are 2% larger for the metals, and 15% smaller for N, than those imaged in a film that its authors modelled at that share (arXiv:2312.08645).", "wall_energy_mJ_per_m2": {"r²SCAN+rVV10": 120, "r²SCAN": 117, "PBEsol": 119, "LDA": 124, "HSE06": 114}, "agreement": "The methods agree on the sign of the wall's energy, and span 8% of the largest value.", "frame": "The wall lies in the xy plane, with the domain A above it and B below, and a step moves it upwards, so that B grows. From the non-polar parent, A's cations are shifted against its anions towards +x, and B's towards −x, and at a 90° wall both towards +z as well. A row is a line of atoms along x.", "steps": [{"band": 1, "cations_in_the_rows_that_reverse": {"Al": 2, "Sc": 2}, "barrier_upwards_and_downwards_eV": {"r²SCAN+rVV10": [0.091, 0.454], "r²SCAN": [0.095, 0.453], "PBEsol": [0.082, 0.398], "LDA": [0.085, 0.407], "HSE06": [0.086, 0.444]}}, {"band": 2, "cations_in_the_rows_that_reverse": {"Al": 2}, "barrier_upwards_and_downwards_eV": {"r²SCAN+rVV10": [0.733, 0.215], "r²SCAN": [0.743, 0.227], "PBEsol": [0.619, 0.186], "LDA": [0.638, 0.194], "HSE06": [0.724, 0.215]}}, {"band": 3, "cations_in_the_rows_that_reverse": {"Al": 2}, "barrier_upwards_and_downwards_eV": {"r²SCAN+rVV10": [0.331, 0.557], "r²SCAN": [0.343, 0.567], "PBEsol": [0.285, 0.471], "LDA": [0.298, 0.489], "HSE06": [0.328, 0.548]}}], "in_r²SCAN+rVV10": {"lattice_Å": {"a": 3.377, "c": 4.855}, "shift_between_the_domains_as_a_share_of_the_pure_host's": 0.689, "wall's_area_in_the_cell_Å2": 86.8, "pure_host's_wall_energy_mJ_per_m2": 292, "bonds_and_charges": {"about": "An ion's neighbours are the counter-ions within 1.27 times the mean of its three shortest bonds.", "in_a_single_domain": {"Sc": {"ions_by_number_of_neighbours": {"4": 38, "5": 16}, "shortest_mean_longest_bond_Å": [1.999, 2.122, 2.637], "least_and_most_Bader_charge": [1.86, 1.91]}, "N": {"least_and_most_Bader_charge": [-2.48, -1.81]}, "Al": {"ions_by_number_of_neighbours": {"4": 54}, "shortest_mean_longest_bond_Å": [1.851, 1.922, 2.057], "least_and_most_Bader_charge": [2.48, 2.5]}}, "within_2.9_Å_of_the_walls": {"Sc": {"ions_by_number_of_neighbours": {"4": 12, "5": 12}, "shortest_mean_longest_bond_Å": [2.009, 2.148, 2.646], "least_and_most_Bader_charge": [1.87, 1.91]}, "N": {"least_and_most_Bader_charge": [-2.47, -1.81]}, "Al": {"ions_by_number_of_neighbours": {"4": 24}, "shortest_mean_longest_bond_Å": [1.823, 1.922, 2.032], "least_and_most_Bader_charge": [2.48, 2.5]}}}}, "gap_on_the_k-mesh,_which_misses_Γ,_in_a_single_domain_and_with_the_walls_eV": {"r²SCAN+rVV10": [3.55, 3.33], "HSE06": [4.42, 4.19]}, "structure_in_r²SCAN+rVV10": {"about": "The atoms within 2.9 Å of the plane where the domains were joined, in Å.", "cell": [[9.71, 0.0, 0.0], [0.0, 8.935, 0.0], [0.0, 3.125, 29.936]], "atoms": ["Al 2.049 4.566 -2.601", "N 0.139 4.666 -2.562", "Al 6.988 4.526 -2.597", "N 5.113 4.482 -2.636", "Al -0.303 8.209 -1.766", "N 2.587 8.283 -2.017", "Al 4.477 8.387 -1.914", "N 7.515 8.206 -1.703", "Sc 2.247 1.279 -1.485", "N -0.001 1.166 -1.426", "Sc 7.125 1.253 -1.432", "N 4.751 1.269 -1.350", "Al -0.390 5.181 -0.811", "N 2.649 4.967 -0.871", "Sc 4.747 5.058 -0.747", "N 7.309 5.251 -0.833", "Sc 2.330 6.962 -0.447", "N 0.200 6.932 -0.451", "Al 6.856 7.078 -0.415", "N 4.868 7.140 -0.519", "Al 0.174 1.887 0.354", "N 2.078 1.766 0.512", "Al 5.010 1.885 0.476", "N 6.905 1.819 0.491", "Sc 2.478 3.761 0.809", "N -0.178 3.802 0.574", "Sc 7.322 3.794 0.726", "N 4.692 3.725 0.909", "Sc 0.102 7.675 1.481", "N 2.375 7.657 1.639", "Sc 4.802 7.707 1.513", "N 7.013 7.725 1.352", "Al 2.626 0.663 1.913", "N -0.390 0.735 1.710", "Al 7.437 0.596 1.771", "N 4.506 0.779 1.908", "Sc 0.056 4.462 2.665", "N 2.184 4.485 2.769", "Al 5.042 4.379 2.666", "N 6.987 4.443 2.617"]}, "run_times": ["r²SCAN+rVV10 relaxation of the unit cell, with starts or steps proposed by the learned potential PET-MAD, and its Berry phases (4 atoms): 26 s on 8 vCPUs (AMD EPYC).", "r²SCAN+rVV10 relaxations and elastic bands of a clean wall in the DFT code, with starts or steps proposed by the learned potential PET-MAD (108 atoms): 710 s on 8 vCPUs (AMD EPYC).", "r²SCAN+rVV10 single points, with a search for lower electronic states (108 atoms): 142 s on 8 vCPUs (AMD EPYC).", "r²SCAN+rVV10 relaxations of the alloy's two single domains, in the DFT code, with starts or steps proposed by the learned potential PET-MAD (216 atoms): 1,622 s on 16 vCPUs (Intel Xeon).", "r²SCAN+rVV10 relaxations of the alloy with the wall at one place, in the DFT code, with starts or steps proposed by the learned potential PET-MAD, 5 runs (216 atoms): 273 to 469 s each on 16 vCPUs (AMD EPYC, Intel Xeon).", "r²SCAN+rVV10 elastic bands of one step of the wall, in the DFT code, with starts or steps proposed by the learned potential PET-MAD, 3 runs (216 atoms): 1,000 to 1,438 s each on 16 vCPUs (AMD EPYC, Intel Xeon).", "r²SCAN+rVV10 single points, with a search for lower electronic states (216 atoms): 2,540 s on 16 vCPUs (AMD EPYC).", "r²SCAN relaxation of the unit cell, with starts or steps proposed by the learned potential PET-MAD, and its Berry phases (4 atoms): 22 s on 8 vCPUs (AMD EPYC).", "r²SCAN single points, with a search for lower electronic states (216 atoms): 4,793 s on 16 vCPUs (Intel Xeon).", "PBEsol relaxation of the unit cell, with starts or steps proposed by the learned potential PET-MAD, and its Berry phases (4 atoms): 20 s on 8 vCPUs (AMD EPYC).", "PBEsol single points, with a search for lower electronic states (216 atoms): 300 s on 16 vCPUs (AMD EPYC).", "LDA relaxation of the unit cell, with starts or steps proposed by the learned potential PET-MAD, and its Berry phases (4 atoms): 17 s on 8 vCPUs (AMD EPYC).", "LDA single points, with a search for lower electronic states (216 atoms): 369 s on 16 vCPUs (Intel Xeon).", "HSE06 relaxation of the unit cell, with starts or steps proposed by the learned potential PET-MAD (4 atoms): 19 s on 8 vCPUs (AMD EPYC).", "HSE06 single points, with a search for lower electronic states (216 atoms): 14,942 s on 16 vCPUs (Intel Xeon)."]}